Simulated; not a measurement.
{"formula": "Tl4SrU3O12", "space_group": "Im-3m", "property": "relaxed structure and formation energy", "method": {"name": "r²SCAN", "program": "dft", "known_error": "On compounds of Pa to Cm in our tests, with or without rVV10, it missed over 50 measured formation enthalpies by 0.07 to 0.08 eV per atom and 147 volumes by 2.2% on average. Its competing phases and elements may have used any of our builds. Put on one zero, their energies agreed within 0.13 meV per atom in nine of ten, but about one magnetic run in fifty ended in another state."}, "notes": ["A learned potential took the relaxation's first steps, and DFT finished it. No distortion of lower symmetry was looked for, except any that an order of spins or orbitals brings, so the crystal may be unstable against one.", "The values with spin–orbit coupling rest on a further run, with no atom moved. All the others leave it out. With Pa to Cm we haven't tested the coupling's effect on the formation energy against measurement, and it can differ much between functionals and between programs.", "The hull is built from a list of measured and predicted phases of these elements, in the same method. Most of those were relaxed by a learned potential and then loosely by DFT, which in a few left the potential's cell as it was.", "In our tests the cohesive energies of Th to Cm missed by up to 1 eV per atom.", "Without spin–orbit coupling, which lowers free atoms of Tl, Pb, Bi and Po, the cohesive energy is too high.", "A label such as O1 counts that element's sites, in the structure's order.", "Our list of phases has no other structure of this formula, so none was compared.", "Uranium has no stable isotope, so this crystal is radioactive.", "Where empty 5f levels set the gap, that in r²SCAN can be far narrower than a hybrid functional's, and we haven't tested it against measurement.", "With spin–orbit coupling a gap in r²SCAN is usually too narrow, so it needn't be nearer the real one than the gap without."], "caution": "Some of these results are doubtful; see the notes after them.", "structure": {"cell": {"a": 8.762}, "sites": [["Tl", "8c", 0.25, 0.25, 0.25], ["Sr", "2a", 0, 0, 0], ["U", "6b", 0, 0.5, 0.5], ["O", "12d", 0.25, 0, 0.5], ["O", "12e", 0.2801, 0, 0]], "relaxed_in": "r²SCAN", "before_relaxation": {"source": "a calculated one from the Alexandria database", "space_group": "Im-3m", "cell": {"a": 8.836}, "sites": [["Tl", "8c", 0.25, 0.25, 0.25], ["Sr", "2a", 0, 0, 0], ["U", "6b", 0, 0.5, 0.5], ["O", "12d", 0.25, 0, 0.5], ["O", "12e", 0.2798, 0, 0]]}}, "values": {"formation_energy_eV_per_atom": -2.619, "energy_above_hull_meV_per_atom": 7, "cohesive_energy_eV_per_atom": 5.65, "band_gap_eV": 1.96, "density_g_per_cm3": 8.94, "volume_Å3_per_atom": 16.81, "magnetic_order": "none", "formation_energy_with_spin_orbit_eV_per_atom": -2.615, "band_gap_with_spin_orbit_eV": 1.59, "dimensions_of_bonding": 3, "is_polar": false, "nearest_neighbours_Å": {"U–O": 1.93, "Sr–O": 2.45, "Tl–O": 3.1}, "neighbours": {"Tl": "12 O (6 at 3.10 and 6 at 3.11 Å) [TlO₁₂ cuboctahedron]", "Sr": "6 O at 2.45 Å [SrO₆ octahedron]", "U": "6 O (2 at 1.93 and 4 at 2.19 Å, the nearest two 180° apart) [UO₆ octahedron, uneven bonds]", "O1": "2 U at 2.19 Å (180° apart) and 4 Tl at 3.10 Å", "O2": "1 U at 1.93 Å, 1 Sr at 2.45 Å and 4 Tl at 3.11 Å"}, "shortest_distances_of_other_pairs_Å": {"Tl–Sr": 3.79, "Tl–U": 3.79}, "lowest_mixture_of_other_formulas": [{"formula": "Tl2UO4", "space_group": "Cmce", "share_of_atoms": 0.7, "formation_energy_eV_per_atom": -2.272, "structure_is_from": "our own calculations"}, {"formula": "SrUO4", "space_group": "R-3m", "share_of_atoms": 0.3, "formation_energy_eV_per_atom": -3.451, "structure_is_from": "the Materials Project"}], "energy_above_that_mixture_meV_per_atom": 7}, "notes_on_the_results": {"notes": ["Through its 12 O, Tl shares faces with 6 Tl, 2 Sr and 6 U, and corners with 12 Tl. Through its 6 O, Sr shares faces with 8 Tl, and corners with 6 U. Through its 6 O, U shares faces with 8 Tl, and corners with 2 Sr and 4 U (U–O–U 180°).", "The formation energy is relative to hcp Tl, fcc Sr (ferromagnetic in r²SCAN, unlike the real metal; the moments lower that metal by about 8 meV per Sr atom), α-U and O₂ molecules.", "No moments survive from a start with parallel spins.", "Whether the band gap is direct is left open, since the calculated cell is nearly 4 copies of a smaller one, whose bands it folds together."]}, "run_times": {"relaxation_and_ground_state": ["The learned potential PET-OMat, first guess at the structure, which DFT may not use (20 atoms): 7 s on 4 vCPUs (AMD EPYC).", "r²SCAN single point, 3 runs (20 atoms): from 9 s (3×3×3 k-mesh) to 17 s (3×3×3 k-mesh, spin-polarised) on 4 vCPUs (Intel Xeon), summing to 42 s.", "r²SCAN relaxation (20 atoms, 3×3×3 k-mesh, 4 steps): 40 s on 4 vCPUs (Intel Xeon).", "r²SCAN single point with band energies, 2 runs (20 atoms, 3×3×3 k-mesh): 12 s (bands at 4 k-points) and 20 s (bands at 20 k-points) on 4 vCPUs (Intel Xeon).", "r²SCAN+SOC single point with band energies, 2 runs (20 atoms, 3×3×3 k-mesh): 11 s (with a search for the band edges over many further k-points) and 16 s (bands at 8 k-points) on 16 vCPUs (Intel Xeon).", "Together these used 15 vCPU-minutes."]}}